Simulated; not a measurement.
{"material": "amorphous Ca₂La₂O₅ on 4H-SiC", "family": "amorphous insulators on GaN and silicon carbide", "design": {"channel": "4H-SiC", "host": "Ca", "guest": "La", "share": 0.5, "nitrogen": 0}, "what": "one periodic stack of amorphous Ca₂La₂O₅ and 4H-SiC(0001), with two interfaces", "formula": "Ca20La20C120H24O62Si120", "method": "Quenched from the melt with the learned potential PET-MAD, and partly relaxed in r²SCAN with the channel's inner planes held. The barriers use this stack's line-up, HSE06 edges for the channel, and dielectric-dependent PBE0 edges for the vibrating glass. The channel is two mirrored halves, whose backs are capped with hydrogen and face each other across a gap.", "check_against_measurements": {"summary": "Barriers for holes were compared with 18 photoemission values from three groups, mostly of simple oxides on GaN. A change of insulator within one group's values was 0.63 eV off, against 1.03 eV for predicting no change, but among the metal oxides alone it was hardly better than predicting no change. Barriers for electrons failed the same check (1.6 eV off, no better than no change), and oxynitrides, the interface's own dipole and the other properties are unchecked.", "properties": {"barrier for holes": {"bar": "missed, with an error in a change of 0.63 eV, where 0.5 was allowed and predicting no change gives 1.03", "least_change_taken_as_resolved": "0.65 eV"}}, "failed": {"barrier for electrons": "an error in a change of 1.63 eV, against a bar of 0.50 and 1.60 for predicting no change"}}, "known_limit": "Against 12 measured cases on GaN and SiC, ten of this method's conduction edges were within about 0.8 eV, as often high as low. MgO's was about 3 eV too low, and that of an oxide of Al and Ti 1.5 eV too high. So a change in the barrier for electrons between insulators was no better than predicting none.", "caveats": ["By our own rule, a cell is partly crystallised if its cations' strongest Bragg peak is over half a perfect crystal's. Glassy ones have 0.15 to 0.4 of it, and some lie between.", "The hybrid's gaps of these glasses can miss those of real films by about 2 eV either way. Silica's is 9.9 eV against a measured 8.9 (Afanas'ev and Stesmans, 2000), and MgO's barriers on GaN are 2.3 eV for holes and 0.1 for electrons, against a measured 1.2 and 2.8 (Supardan and colleagues, 2019)."], "quench_ps": 13.8, "partly_crystallised": false, "strongest_bragg_peak_of_the_cations": 0.269, "barriers_ev": {"electrons": 0.001, "holes": 1.918}, "r2scan_gap_at_one_k_point_ev": 1.405, "largest_force_left_ev_angstrom": 0.032, "structure_from_learned_potential": {"lattice_angstrom": [[9.228, 5.328, 0.0], [-9.228, 5.328, 0.0], [0.0, 0.0, 48.385]], "sites_fractional": [["Si", 0.0019, 0.5034, 0.5669], ["Si", 0.1704, 0.8337, 0.5662], ["Si", 0.9988, 0.9991, 0.5668], ["Si", 0.1692, 0.3332, 0.5678], ["Si", 0.3339, 0.6673, 0.5675], ["Si", 0.338, 0.1686, 0.5679], ["Si", 0.5021, 0.4997, 0.5656], ["Si", 0.6686, 0.8331, 0.5665], ["Si", 0.506, 0.002, 0.569], ["Si", 0.6669, 0.3338, 0.5661], ["Si", 0.8336, 0.6663, 0.5625], ["Si", 0.8358, 0.1699, 0.5676], ["C", 0.1684, 0.6669, 0.5532], ["C", 0.3378, 0.002, 0.5544], ["C", 0.1681, 0.1657, 0.5544], ["C", 0.3343, 0.5003, 0.5538], ["C", 0.5015, 0.8335, 0.5541], ["C", 0.5007, 0.3331, 0.5529], ["C", 0.6675, 0.6676, 0.5524], ["C", 0.8343, 0.0016, 0.5537], ["C", 0.6692, 0.1678, 0.5538], ["C", 0.8346, 0.4996, 0.5527], ["C", 0.0026, 0.8351, 0.553], ["C", 0.003, 0.3356, 0.5542], ["Si", 0.1673, 0.6665, 0.5145], ["Si", 0.3347, 0.0007, 0.5151], ["Si", 0.167, 0.1666, 0.515], ["Si", 0.3329, 0.4999, 0.5148], ["Si", 0.5, 0.8336, 0.515], ["Si", 0.4995, 0.3325, 0.5143], ["Si", 0.6666, 0.6669, 0.5137], ["Si", 0.8334, 0.0007, 0.5147], ["Si", 0.6667, 0.1663, 0.5149], ["Si", 0.8336, 0.4997, 0.5139], ["Si", 0.0004, 0.8338, 0.514], ["Si", 0.0006, 0.3337, 0.515], ["C", 0.1667, 0.5, 0.5014], ["C", 0.3333, 0.8333, 0.5014], ["C", 0.1667, 1.0, 0.5014], ["C", 0.3333, 0.3333, 0.5014], ["C", 0.5, 0.6667, 0.5014], ["C", 0.5, 0.1667, 0.5014], ["C", 0.6667, 0.5, 0.5014], ["C", 0.8333, 0.8333, 0.5014], ["C", 0.6667, 1.0, 0.5014], ["C", 0.8333, 0.3333, 0.5014], ["C", 0.0, 0.6667, 0.5014], ["C", 0.0, 0.1667, 0.5014], ["Si", 0.1667, 0.5, 0.4623], ["Si", 0.3333, 0.8333, 0.4623], ["Si", 0.1667, 1.0, 0.4623], ["Si", 0.3333, 0.3333, 0.4623], ["Si", 0.5, 0.6667, 0.4623], ["Si", 0.5, 0.1667, 0.4623], ["Si", 0.6667, 0.5, 0.4623], ["Si", 0.8333, 0.8333, 0.4623], ["Si", 0.6667, 1.0, 0.4623], ["Si", 0.8333, 0.3333, 0.4623], ["Si", 0.0, 0.6667, 0.4623], ["Si", 0.0, 0.1667, 0.4623], ["C", 0.1667, 0.6667, 0.4493], ["C", 0.3333, 0.0, 0.4493], ["C", 0.1667, 0.1667, 0.4493], ["C", 0.3333, 0.5, 0.4493], ["C", 0.5, 0.8333, 0.4493], ["C", 0.5, 0.3333, 0.4493], ["C", 0.6667, 0.6667, 0.4493], ["C", 0.8333, 0.0, 0.4493], ["C", 0.6667, 0.1667, 0.4493], ["C", 0.8333, 0.5, 0.4493], ["C", 0.0, 0.8333, 0.4493], ["C", 0.0, 0.3333, 0.4493], ["Si", 0.1667, 0.6667, 0.4103], ["Si", 0.3333, 0.0, 0.4103], ["Si", 0.1667, 0.1667, 0.4103], ["Si", 0.3333, 0.5, 0.4103], ["Si", 0.5, 0.8333, 0.4103], ["Si", 0.5, 0.3333, 0.4103], ["Si", 0.6667, 0.6667, 0.4103], ["Si", 0.8333, 0.0, 0.4103], ["Si", 0.6667, 0.1667, 0.4103], ["Si", 0.8333, 0.5, 0.4103], ["Si", 0.0, 0.8333, 0.4103], ["Si", 0.0, 0.3333, 0.4103], ["C", 1.0, 0.5, 0.3974], ["C", 0.1667, 0.8333, 0.3974], ["C", 0.0, 0.0, 0.3974], ["C", 0.1667, 0.3333, 0.3974], ["C", 0.3333, 0.6667, 0.3974], ["C", 0.3333, 0.1667, 0.3974], ["C", 0.5, 0.5, 0.3974], ["C", 0.6667, 0.8333, 0.3974], ["C", 0.5, 1.0, 0.3974], ["C", 0.6667, 0.3333, 0.3974], ["C", 0.8333, 0.6667, 0.3974], ["C", 0.8333, 0.1667, 0.3974], ["Si", 1.0, 0.5, 0.3582], ["Si", 0.1667, 0.8333, 0.3582], ["Si", 0.0, 0.0, 0.3582], ["Si", 0.1667, 0.3333, 0.3582], ["Si", 0.3333, 0.6667, 0.3582], ["Si", 0.3333, 0.1667, 0.3582], ["Si", 0.5, 0.5, 0.3582], ["Si", 0.6667, 0.8333, 0.3582], ["Si", 0.5, 1.0, 0.3582], ["Si", 0.6667, 0.3333, 0.3582], ["Si", 0.8333, 0.6667, 0.3582], ["Si", 0.8333, 0.1667, 0.3582], ["C", 0.1667, 0.6667, 0.3452], ["C", 0.3333, 0.0, 0.3452], ["C", 0.1667, 0.1667, 0.3452], ["C", 0.3333, 0.5, 0.3452], ["C", 0.5, 0.8333, 0.3452], ["C", 0.5, 0.3333, 0.3452], ["C", 0.6667, 0.6667, 0.3452], ["C", 0.8333, 0.0, 0.3452], ["C", 0.6667, 0.1667, 0.3452], ["C", 0.8333, 0.5, 0.3452], ["C", 0.0, 0.8333, 0.3452], ["C", 0.0, 0.3333, 0.3452], ["H", 0.1667, 0.6667, 0.3231], ["H", 0.3333, 0.0, 0.3231], ["H", 0.1667, 0.1667, 0.3231], ["H", 0.3333, 0.5, 0.3231], ["H", 0.5, 0.8333, 0.3231], ["H", 0.5, 0.3333, 0.3231], ["H", 0.6667, 0.6667, 0.3231], ["H", 0.8333, 0.0, 0.3231], ["H", 0.6667, 0.1667, 0.3231], ["H", 0.8333, 0.5, 0.3231], ["H", 0.0, 0.8333, 0.3231], ["H", 0.0, 0.3333, 0.3231], ["Si", 0.0016, 0.5038, 0.9974], ["Si", 0.1616, 0.8384, 0.9982], ["Si", 0.9986, 0.0123, 0.0], ["Si", 0.1695, 0.3361, 0.007], ["Si", 0.3351, 0.6674, 0.9984], ["Si", 0.3308, 0.1676, 0.9996], ["Si", 0.4995, 0.4965, 0.9992], ["Si", 0.6665, 0.831, 0.9978], ["Si", 0.4942, 0.999, 0.9993], ["Si", 0.6646, 0.333, 0.9988], ["Si", 0.8317, 0.6668, 0.9994], ["Si", 0.8227, 0.1623, 0.9998], ["C", 0.1668, 0.6699, 0.0111], ["C", 0.329, 1.0, 0.0127], ["C", 0.1674, 0.1687, 0.0145], ["C", 0.336, 0.5036, 0.0135], ["C", 0.5002, 0.8333, 0.0118], ["C", 0.4988, 0.3321, 0.013], ["C", 0.6646, 0.6654, 0.0124], ["C", 0.8283, 0.9997, 0.013], ["C", 0.6614, 0.1663, 0.0131], ["C", 0.8345, 0.5, 0.012], ["C", 0.9969, 0.8392, 0.0121], ["C", 0.9977, 0.3333, 0.0118], ["Si", 0.1667, 0.6679, 0.051], ["Si", 0.3327, 0.9997, 0.0517], ["Si", 0.167, 0.1662, 0.0532], ["Si", 0.3347, 0.5014, 0.0527], ["Si", 0.5003, 0.8335, 0.0512], ["Si", 0.5004, 0.3331, 0.0518], ["Si", 0.6665, 0.6666, 0.0515], ["Si", 0.8315, 0.9989, 0.0518], ["Si", 0.6652, 0.1663, 0.0518], ["Si", 0.8337, 0.5001, 0.0513], ["Si", 0.9994, 0.8343, 0.0514], ["Si", 0.999, 0.3336, 0.0522], ["C", 0.1667, 0.5, 0.0649], ["C", 0.3333, 0.8333, 0.0649], ["C", 0.1667, 1.0, 0.0649], ["C", 0.3333, 0.3333, 0.0649], ["C", 0.5, 0.6667, 0.0649], ["C", 0.5, 0.1667, 0.0649], ["C", 0.6667, 0.5, 0.0649], ["C", 0.8333, 0.8333, 0.0649], ["C", 0.6667, 1.0, 0.0649], ["C", 0.8333, 0.3333, 0.0649], ["C", 0.0, 0.6667, 0.0649], ["C", 0.0, 0.1667, 0.0649], ["Si", 0.1667, 0.5, 0.1041], ["Si", 0.3333, 0.8333, 0.1041], ["Si", 0.1667, 1.0, 0.1041], ["Si", 0.3333, 0.3333, 0.1041], ["Si", 0.5, 0.6667, 0.1041], ["Si", 0.5, 0.1667, 0.1041], ["Si", 0.6667, 0.5, 0.1041], ["Si", 0.8333, 0.8333, 0.1041], ["Si", 0.6667, 1.0, 0.1041], ["Si", 0.8333, 0.3333, 0.1041], ["Si", 0.0, 0.6667, 0.1041], ["Si", 0.0, 0.1667, 0.1041], ["C", 0.1667, 0.6667, 0.1171], ["C", 0.3333, 0.0, 0.1171], ["C", 0.1667, 0.1667, 0.1171], ["C", 0.3333, 0.5, 0.1171], ["C", 0.5, 0.8333, 0.1171], ["C", 0.5, 0.3333, 0.1171], ["C", 0.6667, 0.6667, 0.1171], ["C", 0.8333, 0.0, 0.1171], ["C", 0.6667, 0.1667, 0.1171], ["C", 0.8333, 0.5, 0.1171], ["C", 0.0, 0.8333, 0.1171], ["C", 0.0, 0.3333, 0.1171], ["Si", 0.1667, 0.6667, 0.1561], ["Si", 0.3333, 0.0, 0.1561], ["Si", 0.1667, 0.1667, 0.1561], ["Si", 0.3333, 0.5, 0.1561], ["Si", 0.5, 0.8333, 0.1561], ["Si", 0.5, 0.3333, 0.1561], ["Si", 0.6667, 0.6667, 0.1561], ["Si", 0.8333, 0.0, 0.1561], ["Si", 0.6667, 0.1667, 0.1561], ["Si", 0.8333, 0.5, 0.1561], ["Si", 0.0, 0.8333, 0.1561], ["Si", 0.0, 0.3333, 0.1561], ["C", 1.0, 0.5, 0.169], ["C", 0.1667, 0.8333, 0.169], ["C", 0.0, 0.0, 0.169], ["C", 0.1667, 0.3333, 0.169], ["C", 0.3333, 0.6667, 0.169], ["C", 0.3333, 0.1667, 0.169], ["C", 0.5, 0.5, 0.169], ["C", 0.6667, 0.8333, 0.169], ["C", 0.5, 1.0, 0.169], ["C", 0.6667, 0.3333, 0.169], ["C", 0.8333, 0.6667, 0.169], ["C", 0.8333, 0.1667, 0.169], ["Si", 1.0, 0.5, 0.2082], ["Si", 0.1667, 0.8333, 0.2082], ["Si", 0.0, 0.0, 0.2082], ["Si", 0.1667, 0.3333, 0.2082], ["Si", 0.3333, 0.6667, 0.2082], ["Si", 0.3333, 0.1667, 0.2082], ["Si", 0.5, 0.5, 0.2082], ["Si", 0.6667, 0.8333, 0.2082], ["Si", 0.5, 1.0, 0.2082], ["Si", 0.6667, 0.3333, 0.2082], ["Si", 0.8333, 0.6667, 0.2082], ["Si", 0.8333, 0.1667, 0.2082], ["C", 0.1667, 0.6667, 0.2212], ["C", 0.3333, 0.0, 0.2212], ["C", 0.1667, 0.1667, 0.2212], ["C", 0.3333, 0.5, 0.2212], ["C", 0.5, 0.8333, 0.2212], ["C", 0.5, 0.3333, 0.2212], ["C", 0.6667, 0.6667, 0.2212], ["C", 0.8333, 0.0, 0.2212], ["C", 0.6667, 0.1667, 0.2212], ["C", 0.8333, 0.5, 0.2212], ["C", 0.0, 0.8333, 0.2212], ["C", 0.0, 0.3333, 0.2212], ["H", 0.1667, 0.6667, 0.2433], ["H", 0.3333, 0.0, 0.2433], ["H", 0.1667, 0.1667, 0.2433], ["H", 0.3333, 0.5, 0.2433], ["H", 0.5, 0.8333, 0.2433], ["H", 0.5, 0.3333, 0.2433], ["H", 0.6667, 0.6667, 0.2433], ["H", 0.8333, 0.0, 0.2433], ["H", 0.6667, 0.1667, 0.2433], ["H", 0.8333, 0.5, 0.2433], ["H", 0.0, 0.8333, 0.2433], ["H", 0.0, 0.3333, 0.2433], ["O", 0.091, 0.5307, 0.8314], ["Ca", 0.532, 0.3702, 0.6284], ["O", 0.4191, 0.9609, 0.9095], ["O", 0.0508, 0.9852, 0.8936], ["O", 0.5149, 0.5073, 0.5987], ["O", 0.4119, 0.5384, 0.7841], ["Ca", 0.696, 0.9129, 0.7361], ["Ca", 0.1716, 0.0668, 0.8391], ["O", 0.5159, 0.0007, 0.6022], ["O", 0.6726, 0.9098, 0.898], ["O", 0.6703, 0.3436, 0.5993], ["O", 0.46, 0.0471, 0.7772], ["O", 0.9636, 0.332, 0.6631], ["O", 0.6307, 0.9017, 0.8384], ["O", 0.7583, 0.9611, 0.7821], ["La", 0.9727, 0.4171, 0.8771], ["O", 0.534, 0.8466, 0.655], ["La", 0.2361, 0.736, 0.933], ["O", 0.4886, 0.498, 0.6616], ["Ca", 0.7209, 0.6549, 0.6823], ["O", 0.4883, 0.4854, 0.9662], ["Ca", 0.8573, 0.3356, 0.7553], ["O", 0.0088, 0.2652, 0.9058], ["O", 0.9892, 0.9854, 0.6007], ["O", 0.0337, 0.5851, 0.752], ["O", 0.761, 0.6657, 0.91], ["La", 0.1918, 0.3919, 0.8149], ["Ca", 0.6692, 0.0907, 0.8093], ["O", 0.1392, 0.248, 0.8527], ["O", 0.833, 0.6656, 0.966], ["La", 0.9538, 0.8687, 0.9374], ["La", 0.8933, 0.5275, 0.8093], ["Ca", 0.3338, 0.8659, 0.6322], ["O", 0.2141, 0.9408, 0.7246], ["O", 0.9521, 0.0061, 0.7284], ["La", 0.4462, 0.2395, 0.7905], ["O", 0.1762, 0.1952, 0.68], ["Ca", 0.3801, 0.3824, 0.7019], ["O", 0.4851, 0.9983, 0.9658], ["O", 0.8293, 0.2271, 0.8457], ["O", 0.2161, 0.4709, 0.7127], ["Ca", 0.9976, 0.1039, 0.7722], ["La", 0.464, 0.8469, 0.8745], ["O", 0.4802, 0.3102, 0.739], ["La", 0.0095, 0.7893, 0.7487], ["Ca", 0.4969, 0.6541, 0.6273], ["O", 0.4374, 0.3475, 0.9042], ["Ca", 0.5886, 0.5428, 0.7543], ["O", 0.773, 0.5619, 0.8438], ["O", 0.4323, 0.816, 0.7302], ["O", 0.9208, 0.8981, 0.8379], ["O", 0.2081, 0.6598, 0.6618], ["La", 0.4727, 0.1811, 0.9348], ["O", 0.9257, 0.7045, 0.7063], ["Ca", 0.9185, 0.7413, 0.8753], ["O", 0.5781, 0.6534, 0.7172], ["La", 0.4513, 0.0459, 0.7313], ["O", 0.8383, 0.1741, 0.6012], ["La", 0.0039, 0.2284, 0.7039], ["La", 0.9524, 0.7565, 0.6252], ["O", 0.3152, 0.1654, 0.9665], ["O", 0.0093, 0.4973, 0.9634], ["O", 0.1627, 0.8272, 0.5993], ["La", 0.265, 0.594, 0.7537], ["O", 0.3407, 0.6545, 0.9649], ["La", 0.5374, 0.6196, 0.9282], ["O", 0.1575, 0.9327, 0.6491], ["Ca", 0.6545, 0.9992, 0.9386], ["O", 0.6605, 0.3301, 0.9652], ["O", 0.3478, 0.1813, 0.6018], ["O", 0.1965, 0.163, 0.797], ["O", 0.6749, 0.8299, 0.9637], ["O", 0.0557, 0.3368, 0.7727], ["La", 0.8648, 0.0508, 0.868], ["O", 0.3274, 0.664, 0.6013], ["Ca", 0.8269, 0.5021, 0.9352], ["La", 0.7481, 0.9894, 0.6352], ["O", 0.361, 0.6489, 0.9014], ["O", 0.7334, 0.3345, 0.8996], ["O", 0.4277, 0.1881, 0.8381], ["O", 0.8343, 0.541, 0.6542], ["O", 0.148, 0.8427, 0.9644], ["Ca", 0.8257, 0.3477, 0.6283], ["O", 0.0074, 0.0526, 0.9671], ["O", 0.7199, 0.3211, 0.7912], ["O", 0.8043, 0.6657, 0.7792], ["O", 0.7716, 0.1578, 0.7238], ["La", 0.7148, 0.7752, 0.8128], ["O", 0.6736, 0.8238, 0.6001], ["O", 0.1717, 0.3289, 0.6016], ["O", 0.0294, 0.6382, 0.9022], ["Ca", 0.0689, 0.9499, 0.6908], ["La", 0.0113, 0.56, 0.6872], ["Ca", 0.4119, 0.6957, 0.6903], ["O", 0.8582, 0.8698, 0.6568], ["Ca", 0.0304, 0.2969, 0.9509], ["O", 0.8167, 0.165, 0.9665], ["La", 0.5915, 0.3617, 0.8692], ["Ca", 0.1506, 0.4891, 0.6284], ["O", 0.9952, 0.5091, 0.6006], ["La", 0.1642, 0.1415, 0.6322], ["Ca", 0.1979, 0.2357, 0.8962]]}, "structure_after_r2scan": {"lattice_angstrom": [[9.228, 5.328, 0.0], [-9.228, 5.328, 0.0], [0.0, 0.0, 48.385]], "sites_fractional": [["Si", 0.0032, 0.5031, 0.5671], ["Si", 0.1717, 0.8327, 0.5662], ["Si", 0.997, 0.9987, 0.5668], ["Si", 0.1688, 0.3317, 0.5678], ["Si", 0.3331, 0.6658, 0.5674], ["Si", 0.3375, 0.1672, 0.5679], ["Si", 0.5008, 0.4978, 0.5656], ["Si", 0.6683, 0.8335, 0.5665], ["Si", 0.5052, 0.0005, 0.5692], ["Si", 0.6645, 0.3317, 0.5662], ["Si", 0.8323, 0.6646, 0.5572], ["Si", 0.8353, 0.17, 0.5676], ["C", 0.1682, 0.6663, 0.5531], ["C", 0.3373, 0.001, 0.5545], ["C", 0.1673, 0.164, 0.5545], ["C", 0.3339, 0.4992, 0.5539], ["C", 0.501, 0.8323, 0.5543], ["C", 0.4999, 0.3322, 0.5529], ["C", 0.6665, 0.6667, 0.5523], ["C", 0.8335, 0.0013, 0.5538], ["C", 0.6682, 0.1671, 0.5539], ["C", 0.8342, 0.4983, 0.553], ["C", 0.0013, 0.8332, 0.5534], ["C", 0.0029, 0.3353, 0.5543], ["Si", 0.1677, 0.6663, 0.5145], ["Si", 0.3351, 0.0005, 0.5152], ["Si", 0.1668, 0.1666, 0.5151], ["Si", 0.3326, 0.4994, 0.5149], ["Si", 0.5, 0.8337, 0.5151], ["Si", 0.4989, 0.3319, 0.5144], ["Si", 0.6656, 0.6667, 0.5131], ["Si", 0.8331, 0.0012, 0.5147], ["Si", 0.6661, 0.1659, 0.515], ["Si", 0.8335, 0.4987, 0.5134], ["Si", 0.0009, 0.8341, 0.5135], ["Si", 0.0011, 0.3338, 0.5151], ["C", 0.1667, 0.5, 0.5014], ["C", 0.3333, 0.8333, 0.5014], ["C", 0.1667, 1.0, 0.5014], ["C", 0.3333, 0.3333, 0.5014], ["C", 0.5, 0.6667, 0.5014], ["C", 0.5, 0.1667, 0.5014], ["C", 0.6667, 0.5, 0.5014], ["C", 0.8333, 0.8333, 0.5014], ["C", 0.6667, 1.0, 0.5014], ["C", 0.8333, 0.3333, 0.5014], ["C", 0.0, 0.6667, 0.5014], ["C", 0.0, 0.1667, 0.5014], ["Si", 0.1667, 0.5, 0.4623], ["Si", 0.3333, 0.8333, 0.4623], ["Si", 0.1667, 1.0, 0.4623], ["Si", 0.3333, 0.3333, 0.4623], ["Si", 0.5, 0.6667, 0.4623], ["Si", 0.5, 0.1667, 0.4623], ["Si", 0.6667, 0.5, 0.4623], ["Si", 0.8333, 0.8333, 0.4623], ["Si", 0.6667, 1.0, 0.4623], ["Si", 0.8333, 0.3333, 0.4623], ["Si", 0.0, 0.6667, 0.4623], ["Si", 0.0, 0.1667, 0.4623], ["C", 0.1667, 0.6667, 0.4493], ["C", 0.3333, 0.0, 0.4493], ["C", 0.1667, 0.1667, 0.4493], ["C", 0.3333, 0.5, 0.4493], ["C", 0.5, 0.8333, 0.4493], ["C", 0.5, 0.3333, 0.4493], ["C", 0.6667, 0.6667, 0.4493], ["C", 0.8333, 0.0, 0.4493], ["C", 0.6667, 0.1667, 0.4493], ["C", 0.8333, 0.5, 0.4493], ["C", 0.0, 0.8333, 0.4493], ["C", 0.0, 0.3333, 0.4493], ["Si", 0.1667, 0.6667, 0.4103], ["Si", 0.3333, 0.0, 0.4103], ["Si", 0.1667, 0.1667, 0.4103], ["Si", 0.3333, 0.5, 0.4103], ["Si", 0.5, 0.8333, 0.4103], ["Si", 0.5, 0.3333, 0.4103], ["Si", 0.6667, 0.6667, 0.4103], ["Si", 0.8333, 0.0, 0.4103], ["Si", 0.6667, 0.1667, 0.4103], ["Si", 0.8333, 0.5, 0.4103], ["Si", 0.0, 0.8333, 0.4103], ["Si", 0.0, 0.3333, 0.4103], ["C", 1.0, 0.5, 0.3974], ["C", 0.1667, 0.8333, 0.3974], ["C", 0.0, 0.0, 0.3974], ["C", 0.1667, 0.3333, 0.3974], ["C", 0.3333, 0.6667, 0.3974], ["C", 0.3333, 0.1667, 0.3974], ["C", 0.5, 0.5, 0.3974], ["C", 0.6667, 0.8333, 0.3974], ["C", 0.5, 1.0, 0.3974], ["C", 0.6667, 0.3333, 0.3974], ["C", 0.8333, 0.6667, 0.3974], ["C", 0.8333, 0.1667, 0.3974], ["Si", 1.0, 0.5, 0.3582], ["Si", 0.1667, 0.8333, 0.3582], ["Si", 0.0, 0.0, 0.3582], ["Si", 0.1667, 0.3333, 0.3582], ["Si", 0.3333, 0.6667, 0.3582], ["Si", 0.3333, 0.1667, 0.3582], ["Si", 0.5, 0.5, 0.3582], ["Si", 0.6667, 0.8333, 0.3582], ["Si", 0.5, 1.0, 0.3582], ["Si", 0.6667, 0.3333, 0.3582], ["Si", 0.8333, 0.6667, 0.3582], ["Si", 0.8333, 0.1667, 0.3582], ["C", 0.1667, 0.6667, 0.3452], ["C", 0.3333, 0.0, 0.3452], ["C", 0.1667, 0.1667, 0.3452], ["C", 0.3333, 0.5, 0.3452], ["C", 0.5, 0.8333, 0.3452], ["C", 0.5, 0.3333, 0.3452], ["C", 0.6667, 0.6667, 0.3452], ["C", 0.8333, 0.0, 0.3452], ["C", 0.6667, 0.1667, 0.3452], ["C", 0.8333, 0.5, 0.3452], ["C", 0.0, 0.8333, 0.3452], ["C", 0.0, 0.3333, 0.3452], ["H", 0.1667, 0.6667, 0.3231], ["H", 0.3333, 0.0, 0.3231], ["H", 0.1667, 0.1667, 0.3231], ["H", 0.3333, 0.5, 0.3231], ["H", 0.5, 0.8333, 0.3231], ["H", 0.5, 0.3333, 0.3231], ["H", 0.6667, 0.6667, 0.3231], ["H", 0.8333, 0.0, 0.3231], ["H", 0.6667, 0.1667, 0.3231], ["H", 0.8333, 0.5, 0.3231], ["H", 0.0, 0.8333, 0.3231], ["H", 0.0, 0.3333, 0.3231], ["Si", 0.0025, 0.5035, 0.9978], ["Si", 0.1626, 0.8371, 0.9985], ["Si", 0.9976, 0.0103, 0.0003], ["Si", 0.1692, 0.3351, 0.0097], ["Si", 0.3345, 0.6673, 0.9988], ["Si", 0.3318, 0.1673, 0.9997], ["Si", 0.4996, 0.4957, 0.9991], ["Si", 0.6656, 0.8309, 0.9982], ["Si", 0.4951, 0.9987, 0.9994], ["Si", 0.6651, 0.3329, 0.9993], ["Si", 0.8313, 0.6666, 0.9996], ["Si", 0.8231, 0.1616, 0.0002], ["C", 0.1668, 0.6693, 0.0115], ["C", 0.3296, 0.9996, 0.0127], ["C", 0.1672, 0.1678, 0.0145], ["C", 0.3354, 0.5025, 0.0134], ["C", 0.4998, 0.833, 0.0121], ["C", 0.4989, 0.3319, 0.0131], ["C", 0.6641, 0.6649, 0.0124], ["C", 0.8283, 0.999, 0.0132], ["C", 0.6621, 0.166, 0.0133], ["C", 0.835, 0.5001, 0.0121], ["C", 0.9976, 0.8385, 0.0121], ["C", 0.9983, 0.3328, 0.012], ["Si", 0.1667, 0.6681, 0.0511], ["Si", 0.333, 0.9997, 0.0515], ["Si", 0.1671, 0.1657, 0.0534], ["Si", 0.335, 0.5015, 0.0529], ["Si", 0.5001, 0.8336, 0.0512], ["Si", 0.5005, 0.3329, 0.0517], ["Si", 0.6664, 0.6663, 0.0514], ["Si", 0.8311, 0.9984, 0.0518], ["Si", 0.665, 0.1658, 0.0518], ["Si", 0.8338, 0.5004, 0.0513], ["Si", 0.9993, 0.8342, 0.0514], ["Si", 0.9987, 0.3332, 0.0526], ["C", 0.1667, 0.5, 0.0649], ["C", 0.3333, 0.8333, 0.0649], ["C", 0.1667, 1.0, 0.0649], ["C", 0.3333, 0.3333, 0.0649], ["C", 0.5, 0.6667, 0.0649], ["C", 0.5, 0.1667, 0.0649], ["C", 0.6667, 0.5, 0.0649], ["C", 0.8333, 0.8333, 0.0649], ["C", 0.6667, 1.0, 0.0649], ["C", 0.8333, 0.3333, 0.0649], ["C", 0.0, 0.6667, 0.0649], ["C", 0.0, 0.1667, 0.0649], ["Si", 0.1667, 0.5, 0.1041], ["Si", 0.3333, 0.8333, 0.1041], ["Si", 0.1667, 1.0, 0.1041], ["Si", 0.3333, 0.3333, 0.1041], ["Si", 0.5, 0.6667, 0.1041], ["Si", 0.5, 0.1667, 0.1041], ["Si", 0.6667, 0.5, 0.1041], ["Si", 0.8333, 0.8333, 0.1041], ["Si", 0.6667, 1.0, 0.1041], ["Si", 0.8333, 0.3333, 0.1041], ["Si", 0.0, 0.6667, 0.1041], ["Si", 0.0, 0.1667, 0.1041], ["C", 0.1667, 0.6667, 0.1171], ["C", 0.3333, 0.0, 0.1171], ["C", 0.1667, 0.1667, 0.1171], ["C", 0.3333, 0.5, 0.1171], ["C", 0.5, 0.8333, 0.1171], ["C", 0.5, 0.3333, 0.1171], ["C", 0.6667, 0.6667, 0.1171], ["C", 0.8333, 0.0, 0.1171], ["C", 0.6667, 0.1667, 0.1171], ["C", 0.8333, 0.5, 0.1171], ["C", 0.0, 0.8333, 0.1171], ["C", 0.0, 0.3333, 0.1171], ["Si", 0.1667, 0.6667, 0.1561], ["Si", 0.3333, 0.0, 0.1561], ["Si", 0.1667, 0.1667, 0.1561], ["Si", 0.3333, 0.5, 0.1561], ["Si", 0.5, 0.8333, 0.1561], ["Si", 0.5, 0.3333, 0.1561], ["Si", 0.6667, 0.6667, 0.1561], ["Si", 0.8333, 0.0, 0.1561], ["Si", 0.6667, 0.1667, 0.1561], ["Si", 0.8333, 0.5, 0.1561], ["Si", 0.0, 0.8333, 0.1561], ["Si", 0.0, 0.3333, 0.1561], ["C", 1.0, 0.5, 0.169], ["C", 0.1667, 0.8333, 0.169], ["C", 0.0, 0.0, 0.169], ["C", 0.1667, 0.3333, 0.169], ["C", 0.3333, 0.6667, 0.169], ["C", 0.3333, 0.1667, 0.169], ["C", 0.5, 0.5, 0.169], ["C", 0.6667, 0.8333, 0.169], ["C", 0.5, 1.0, 0.169], ["C", 0.6667, 0.3333, 0.169], ["C", 0.8333, 0.6667, 0.169], ["C", 0.8333, 0.1667, 0.169], ["Si", 1.0, 0.5, 0.2082], ["Si", 0.1667, 0.8333, 0.2082], ["Si", 0.0, 0.0, 0.2082], ["Si", 0.1667, 0.3333, 0.2082], ["Si", 0.3333, 0.6667, 0.2082], ["Si", 0.3333, 0.1667, 0.2082], ["Si", 0.5, 0.5, 0.2082], ["Si", 0.6667, 0.8333, 0.2082], ["Si", 0.5, 1.0, 0.2082], ["Si", 0.6667, 0.3333, 0.2082], ["Si", 0.8333, 0.6667, 0.2082], ["Si", 0.8333, 0.1667, 0.2082], ["C", 0.1667, 0.6667, 0.2212], ["C", 0.3333, 0.0, 0.2212], ["C", 0.1667, 0.1667, 0.2212], ["C", 0.3333, 0.5, 0.2212], ["C", 0.5, 0.8333, 0.2212], ["C", 0.5, 0.3333, 0.2212], ["C", 0.6667, 0.6667, 0.2212], ["C", 0.8333, 0.0, 0.2212], ["C", 0.6667, 0.1667, 0.2212], ["C", 0.8333, 0.5, 0.2212], ["C", 0.0, 0.8333, 0.2212], ["C", 0.0, 0.3333, 0.2212], ["H", 0.1667, 0.6667, 0.2433], ["H", 0.3333, 0.0, 0.2433], ["H", 0.1667, 0.1667, 0.2433], ["H", 0.3333, 0.5, 0.2433], ["H", 0.5, 0.8333, 0.2433], ["H", 0.5, 0.3333, 0.2433], ["H", 0.6667, 0.6667, 0.2433], ["H", 0.8333, 0.0, 0.2433], ["H", 0.6667, 0.1667, 0.2433], ["H", 0.8333, 0.5, 0.2433], ["H", 0.0, 0.8333, 0.2433], ["H", 0.0, 0.3333, 0.2433], ["O", 0.0905, 0.515, 0.8338], ["Ca", 0.5314, 0.3715, 0.6282], ["O", 0.4244, 0.9592, 0.9089], ["O", 0.0458, 0.9803, 0.8926], ["O", 0.5173, 0.5092, 0.5987], ["O", 0.4146, 0.519, 0.7838], ["Ca", 0.6981, 0.8972, 0.7352], ["Ca", 0.1635, 0.0542, 0.8381], ["O", 0.5146, 0.9977, 0.6025], ["O", 0.6789, 0.9016, 0.8998], ["O", 0.6703, 0.3454, 0.5993], ["O", 0.4473, 0.0205, 0.7776], ["O", 0.9596, 0.3235, 0.6624], ["O", 0.6484, 0.9097, 0.8394], ["O", 0.755, 0.9456, 0.7816], ["La", 0.9711, 0.4069, 0.8794], ["O", 0.5373, 0.8451, 0.6552], ["La", 0.2422, 0.7338, 0.9331], ["O", 0.4862, 0.5003, 0.6615], ["Ca", 0.7222, 0.6536, 0.6813], ["O", 0.4872, 0.4845, 0.9661], ["Ca", 0.8516, 0.3306, 0.7526], ["O", 0.0105, 0.2531, 0.907], ["O", 0.9851, 0.9797, 0.6005], ["O", 0.0353, 0.5629, 0.7398], ["O", 0.7735, 0.6718, 0.9115], ["La", 0.1919, 0.3834, 0.8145], ["Ca", 0.6532, 0.0745, 0.8064], ["O", 0.1166, 0.2307, 0.8521], ["O", 0.8328, 0.6667, 0.9662], ["La", 0.9641, 0.8689, 0.9379], ["La", 0.8717, 0.4789, 0.8136], ["Ca", 0.3314, 0.8565, 0.6316], ["O", 0.2164, 0.9309, 0.7247], ["O", 0.9544, 0.005, 0.7273], ["La", 0.4293, 0.2176, 0.7884], ["O", 0.177, 0.1875, 0.6787], ["Ca", 0.3818, 0.3659, 0.7012], ["O", 0.4879, 0.9974, 0.9659], ["O", 0.7868, 0.2739, 0.8442], ["O", 0.2266, 0.4493, 0.7132], ["Ca", 0.9907, 0.0989, 0.7707], ["La", 0.4724, 0.8431, 0.8752], ["O", 0.4793, 0.2908, 0.7375], ["La", 0.0118, 0.7686, 0.748], ["Ca", 0.4943, 0.6546, 0.6266], ["O", 0.4397, 0.3272, 0.9017], ["Ca", 0.5961, 0.5259, 0.7539], ["O", 0.757, 0.5497, 0.8444], ["O", 0.4329, 0.7995, 0.7294], ["O", 0.9186, 0.8834, 0.839], ["O", 0.2144, 0.6498, 0.662], ["La", 0.4782, 0.1844, 0.9352], ["O", 0.9223, 0.704, 0.7056], ["Ca", 0.9143, 0.7252, 0.8753], ["O", 0.584, 0.6431, 0.7178], ["La", 0.4557, 0.0318, 0.7313], ["O", 0.8395, 0.1756, 0.6012], ["La", 0.0026, 0.2209, 0.7021], ["La", 0.9544, 0.7551, 0.6255], ["O", 0.3155, 0.1651, 0.9665], ["O", 0.0129, 0.4945, 0.964], ["O", 0.1624, 0.827, 0.5992], ["La", 0.2725, 0.5802, 0.7519], ["O", 0.3389, 0.6523, 0.9655], ["La", 0.5531, 0.6294, 0.9293], ["O", 0.1524, 0.9171, 0.6498], ["Ca", 0.6611, 0.0058, 0.9388], ["O", 0.6624, 0.331, 0.9658], ["O", 0.3488, 0.18, 0.6019], ["O", 0.1837, 0.152, 0.7964], ["O", 0.6728, 0.8314, 0.9642], ["O", 0.0419, 0.333, 0.7756], ["La", 0.8679, 0.0319, 0.8696], ["O", 0.3236, 0.661, 0.6013], ["Ca", 0.8311, 0.4998, 0.9365], ["La", 0.7496, 0.989, 0.6346], ["O", 0.3686, 0.6462, 0.9023], ["O", 0.7342, 0.3203, 0.9034], ["O", 0.4126, 0.1694, 0.8358], ["O", 0.8265, 0.5369, 0.6536], ["O", 0.1499, 0.8374, 0.9645], ["Ca", 0.8243, 0.3477, 0.628], ["O", 0.0079, 0.0511, 0.9673], ["O", 0.7017, 0.3003, 0.7867], ["O", 0.8096, 0.6539, 0.7792], ["O", 0.7653, 0.1416, 0.7241], ["La", 0.7198, 0.762, 0.8124], ["O", 0.6745, 0.8198, 0.6], ["O", 0.1719, 0.3253, 0.6016], ["O", 0.0302, 0.626, 0.9028], ["Ca", 0.0718, 0.9461, 0.6916], ["La", 0.0137, 0.5616, 0.6874], ["Ca", 0.4159, 0.6807, 0.6889], ["O", 0.8616, 0.8715, 0.6564], ["Ca", 0.0355, 0.2926, 0.9516], ["O", 0.8213, 0.1671, 0.9669], ["La", 0.5964, 0.3253, 0.8671], ["Ca", 0.1472, 0.4805, 0.6283], ["O", 0.9948, 0.5102, 0.6007], ["La", 0.1616, 0.1339, 0.6314], ["Ca", 0.2029, 0.2324, 0.8948]]}, "definitions": "The barrier for holes is the channel's valence edge less the insulator's, and that for electrons is the insulator's conduction edge less the channel's. By our own rule, the glass's valence edge passes over one filled level for every 20 anions, which in oxides usually puts it 0.2 to 0.7 eV under the highest, and with nitrogen can put it further. Its conduction edge passes over up to as many empty levels that are spread over fewer than ten atoms.", "run_times": ["r²SCAN and HSE06 on the channel's crystal (8 atoms): 8 s on 16 vCPUs (Intel Xeon).", "melt, quench and vibrations of the glass with PET-MAD, 6 runs (99 atoms): 1,906 to 2,664 s each on 4 vCPUs (AMD EPYC).", "r²SCAN relaxation of the glass in the DFT code, 6 runs (99 atoms): 201 to 595 s each on 16 vCPUs (AMD EPYC).", "levels of the glass in the DFT code, once with HSE06 and twice with dielectric-dependent PBE0, 6 runs (99 atoms): 333 to 953 s each on 16 vCPUs (AMD EPYC, Intel Xeon).", "melt and quench of the insulator on the channel with PET-MAD, 10 runs (270 atoms): 987 to 1,570 s each on 16 vCPUs (AMD EPYC, Intel Xeon).", "r²SCAN relaxation of the stack in the DFT code, 10 runs (366 atoms): 241 to 545 s each on 16 vCPUs (AMD EPYC, Intel Xeon)."]}